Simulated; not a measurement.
{"formula": "Rb7TeCl5", "space_group": "Cmcm", "property": "electric field gradients and quadrupole couplings", "method": {"name": "r²SCAN+rVV10", "program": "dft", "known_error": "In our tests on 74 crystals, 83 quadrupole couplings of various elements lay typically 10% from the measured ones, and within 25% four times in five, though small ones can be far off."}, "notes": ["The gradients are for atoms at rest. Vzz is the tensor's principal value of largest size. A coupling is the size of eQVzz/h, for the isotope's tabulated quadrupole moment Q (Stone, IAEA, INDC(NDS)-0833, 2021). A site's number counts its element's sites in the structure's order.", "Spin–orbit coupling is left out, which can move the gradients at and beside Te. In our tests it moved some heavy elements' by next to nothing, and Bi's in Bi₂Se₃ by over half.", "The remaining notes are on the crystal's structure and ground state.", "The gap in r²SCAN+rVV10 is typically 20 to 30% too narrow, by our tests."], "caution": "Some of these results are doubtful; see the notes after them.", "structure": {"cell": {"a": 4.847, "b": 14.879, "c": 27.491}, "sites": [["Rb", "4c", 0, 0.4638, 0.25], ["Rb", "8f", 0, 0.0981, 0.6113], ["Rb", "8f", 0, 0.181, 0.1748], ["Rb", "8f", 0, 0.3663, 0.5348], ["Te", "4c", 0, 0.7948, 0.25], ["Cl", "4a", 0, 0, 0], ["Cl", "8f", 0, 0.2717, 0.0704], ["Cl", "8f", 0, 0.4593, 0.6412]], "relaxed_in": "r²SCAN+rVV10", "starting_structure": "a calculated one from the Alexandria database"}, "values": {"sites": {"Rb1": {"Vzz_1e21_V_per_m2": 2.15, "asymmetry": 0.97, "isotope": "87Rb", "quadrupole_coupling_size_MHz": 6.95, "highest_NQR_line_MHz": 3.98}, "Rb2": {"Vzz_1e21_V_per_m2": -2.0, "asymmetry": 0.59, "isotope": "87Rb", "quadrupole_coupling_size_MHz": 6.46, "highest_NQR_line_MHz": 3.41}, "Rb3": {"Vzz_1e21_V_per_m2": 5.53, "asymmetry": 0.07, "isotope": "87Rb", "quadrupole_coupling_size_MHz": 17.9, "highest_NQR_line_MHz": 8.94}, "Rb4": {"Vzz_1e21_V_per_m2": 1.72, "asymmetry": 0.24, "isotope": "87Rb", "quadrupole_coupling_size_MHz": 5.56, "highest_NQR_line_MHz": 2.8}, "Te": {"Vzz_1e21_V_per_m2": -12.7, "asymmetry": 0.04}, "Cl1": {"Vzz_1e21_V_per_m2": -0.6, "asymmetry": 0.82, "Vzz_axis": "at 48° to its shortest bond (to Rb)", "isotope": "35Cl", "quadrupole_coupling_size_MHz": 1.18, "highest_NQR_line_MHz": 0.652}, "Cl2": {"Vzz_1e21_V_per_m2": 0.69, "asymmetry": 0.59, "Vzz_axis": "along a", "isotope": "35Cl", "quadrupole_coupling_size_MHz": 1.36, "highest_NQR_line_MHz": 0.718}, "Cl3": {"Vzz_1e21_V_per_m2": 0.83, "asymmetry": 0.23, "Vzz_axis": "along a", "isotope": "35Cl", "quadrupole_coupling_size_MHz": 1.64, "highest_NQR_line_MHz": 0.827}}}, "ground_state": {"method": "r²SCAN+rVV10", "program": "dft", "energy_above_hull_meV_per_atom": 33, "magnetic_order": "none"}, "notes_on_the_results": {"notes": ["By Löwdin's projections, Cl1's p orbital along the axis of Vzz holds 1.94 electrons, and the two across it 1.94 each on average; Cl2's p orbital along the axis of Vzz holds 1.94 electrons, and the two across it 1.94 each on average; Cl3's p orbital along the axis of Vzz holds 1.94 electrons, and the two across it 1.94 each on average. These counts move charge from anions to cations, so they compare only between sites with like neighbours, and to about 0.03 electron. In our tests an imbalance of under 0.2 electron followed the gradient poorly.", "Where the asymmetry is near 1, Vzz's sign and axis say little."]}, "run_times": {"this_property": ["r²SCAN+rVV10 single point with electric field gradients (26 atoms, 40 k-points): 18 s on 16 vCPUs (Intel Xeon).", "r²SCAN+rVV10 single point (26 atoms, 40 k-points): 34 s on 16 vCPUs (Intel Xeon).", "Together these used 14 vCPU-minutes."]}}